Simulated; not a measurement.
{"formula": "HfTi2Bi", "space_group": "P4/mmm", "property": "Bader charges", "method": {"name": "r²SCAN, with Bader's analysis of the density", "program": "our DFT code", "known_error": "In our tests on over 100 crystals, our DFT code's and VASP's mean charges of an element differed by 0.01 e in the median, and by about 0.3 e at most, in perchlorates, where our DFT code's match a calculation with all the electrons."}, "notes": ["A Bader charge is not an oxidation state: in a salt it's usually smaller, and in an alloy it also counts how the atoms share the space.", "Our own script averages the atoms' charges, and gives any maximum of the density on a bond between two like atoms of a non-metal or metalloid to those atoms.", "Electrons between the atoms, as in an electride, count as an atom's unless the density has a maximum there.", "The values leave out spin–orbit coupling.", "The remaining notes are on the crystal's structure and ground state.", "r²SCAN can give a metal moments that are too large, or that the real one lacks, and can choose the wrong order."], "structure": {"cell": {"a": 3.573, "c": 6.342}, "sites": [["Hf", "1a", 0, 0, 0], ["Ti", "2h", 0.5, 0.5, 0.2549], ["Bi", "1b", 0, 0, 0.5]], "relaxed_in": "r²SCAN", "starting_structure": "a calculated one from the Alexandria database"}, "values": {"mean_charges_e": {"Hf": 0.24, "Ti": 0.52, "Bi": -1.29}, "mean_basin_volumes_Å3": {"Hf": 21.4, "Ti": 15.4, "Bi": 28.8}}, "ground_state": {"method": "r²SCAN", "program": "our DFT code", "energy_above_hull_meV_per_atom": 49, "magnetic_order": "antiferromagnetic"}, "run_times": {"this_property": ["Our DFT code, r²SCAN single point with Bader charges (8 atoms, 1,372 k-points, spin-polarised): 34 s on 16 vCPUs (AMD EPYC)."]}}